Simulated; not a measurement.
{"series": "Crystals in Fd-3m with 2 Sr and 4 X in the primitive cell: Hall coefficients", "what_changes": "the element X, and at times its site or the structure's type", "about": "These values are gathered from the members' own records, and the series may have further members that aren't given here. A pair of members is compared in the methods that have both. The methods disagree on it if two put it in opposite orders, each by more than any stated margin, and it's otherwise too close to tell if one is within that margin. Signs are counted likewise. A percentage is null where the mean size is within the margin. Agreement between methods doesn't show that they're right.", "quantities": [{"quantity": "the mean weak-field Hall coefficient at 295 K, for equal mean free paths, in 1e-10 m³/C", "methods_and_checks": ["Plane-wave PAW DFT, on perfect crystals at zero pressure, some of which may really be disordered, or stable only at another pressure or temperature. The main method is r²SCAN. Every method takes the main one's 0 K lattice. The transport is semiclassical, and the scattering isn't calculated: all states are assumed to have equal paths. The mean is a third of the Hall tensor's trace, and is negative for electrons. Our Hall coefficients missed their lab check, which was fixed beforehand for equal paths. In 15 nonmagnetic compounds at room temperature, two of them silicides and none an aluminide, the main method's differed from the measured ones by a median 59%, with one sign wrong, and 5 of 14 elements' signs were wrong too. For equal times the compounds' differed by 57%, with no sign wrong. With the phonons' own scattering they differed by 39%, with no sign wrong, in the 14 that gave a value. Most of the measurements are of films or were read off figures, and three doubtful ones were left out. Other studies of three of our worst misses, which we looked for only afterwards, differ from those used by up to tenfold and lie nearer to ours, so these figures may overstate our errors up to twofold."], "members": [{"member": "SrAl2 (Fd-3m)", "note": "In HSE06 the program warned of a possible lower state, with a gap or unpaired spins, though true metals can get that warning too. None was searched for.", "r²SCAN": 4.03, "PBEsol": 3.98, "LAK": 4.0, "HSE06": 3.95, "r²SCAN with spin–orbit coupling": 4.03}, {"member": "SrPd2 (Fd-3m)", "note": "The mean Hall coefficient's sign depends on the scattering: r²SCAN's for equal paths is the opposite of that for equal times, and so may be wrong.", "r²SCAN": -17.0, "PBEsol": -4.89, "LAK": -15.2, "HSE06": -16.4, "r²SCAN with spin–orbit coupling": -17.1}, {"member": "SrPt2 (Fd-3m)", "note": "In HSE06 the program warned of a possible lower state, with a gap or unpaired spins, though true metals can get that warning too. None was searched for. The mean Hall coefficient's sign depends on the scattering: r²SCAN's for equal paths is the opposite of that for equal times, and so may be wrong.", "r²SCAN": -1.85, "PBEsol": -1.55, "LAK": -2.04, "HSE06": -2.53, "r²SCAN with spin–orbit coupling": -2.52}], "agreement": {"margin": 0.05, "all methods": {"on_each_member's_sign": {"agree": 3, "disagree": 0}, "on_each_pair's_order": {"agree": 3, "disagree": 0}}, "PBEsol against r²SCAN": {"on_each_member's_sign": {"agree": 3, "disagree": 0}, "on_each_pair's_order": {"agree": 3, "disagree": 0}, "mean_difference": 4.12, "mean_absolute_difference_as_percent_of_the_mean_size": 54.5, "mean_absolute_difference_in_changes_between_members_as_percent_of_their_mean_size": 57.8}, "LAK against r²SCAN": {"on_each_member's_sign": {"agree": 3, "disagree": 0}, "on_each_pair's_order": {"agree": 3, "disagree": 0}, "mean_difference": 0.527, "mean_absolute_difference_as_percent_of_the_mean_size": 8.8, "mean_absolute_difference_in_changes_between_members_as_percent_of_their_mean_size": 9.5}, "HSE06 against r²SCAN": {"on_each_member's_sign": {"agree": 3, "disagree": 0}, "on_each_pair's_order": {"agree": 3, "disagree": 0}, "mean_difference": -0.0533, "mean_absolute_difference_as_percent_of_the_mean_size": 5.9, "mean_absolute_difference_in_changes_between_members_as_percent_of_their_mean_size": 6.1}, "r²SCAN with spin–orbit coupling against r²SCAN": {"on_each_member's_sign": {"agree": 3, "disagree": 0}, "on_each_pair's_order": {"agree": 3, "disagree": 0}, "mean_difference": -0.257, "mean_absolute_difference_as_percent_of_the_mean_size": 3.4, "mean_absolute_difference_in_changes_between_members_as_percent_of_their_mean_size": 3.2}}}, {"quantity": "the mean weak-field Hall coefficient at 295 K, for equal relaxation times, in 1e-10 m³/C", "methods_and_checks": ["Plane-wave PAW DFT, on perfect crystals at zero pressure, some of which may really be disordered, or stable only at another pressure or temperature. The main method is r²SCAN. Every method takes the main one's 0 K lattice. The transport is semiclassical, and the scattering isn't calculated: all states are assumed to have equal times. The mean is a third of the Hall tensor's trace, and is negative for electrons. Our Hall coefficients missed their lab check, which was fixed beforehand for equal paths. In 15 nonmagnetic compounds at room temperature, two of them silicides and none an aluminide, the main method's differed from the measured ones by a median 59%, with one sign wrong, and 5 of 14 elements' signs were wrong too. For equal times the compounds' differed by 57%, with no sign wrong. With the phonons' own scattering they differed by 39%, with no sign wrong, in the 14 that gave a value. Most of the measurements are of films or were read off figures, and three doubtful ones were left out. Other studies of three of our worst misses, which we looked for only afterwards, differ from those used by up to tenfold and lie nearer to ours, so these figures may overstate our errors up to twofold."], "members": [{"member": "SrAl2 (Fd-3m)", "note": "In HSE06 the program warned of a possible lower state, with a gap or unpaired spins, though true metals can get that warning too. None was searched for.", "r²SCAN": 2.39, "PBEsol": 2.17, "LAK": 2.41, "HSE06": 2.33, "r²SCAN with spin–orbit coupling": 2.38}, {"member": "SrPd2 (Fd-3m)", "note": "The mean Hall coefficient's sign depends on the scattering: r²SCAN's for equal paths is the opposite of that for equal times, and so may be wrong.", "r²SCAN": 0.351, "PBEsol": 0.0, "LAK": 1.23, "HSE06": 1.4, "r²SCAN with spin–orbit coupling": 0.343}, {"member": "SrPt2 (Fd-3m)", "note": "In HSE06 the program warned of a possible lower state, with a gap or unpaired spins, though true metals can get that warning too. None was searched for. The mean Hall coefficient's sign depends on the scattering: r²SCAN's for equal paths is the opposite of that for equal times, and so may be wrong.", "r²SCAN": 1.42, "PBEsol": 1.58, "LAK": 1.67, "HSE06": 2.22, "r²SCAN with spin–orbit coupling": 2.32}], "agreement": {"margin": 0.05, "all methods": {"on_each_member's_sign": {"agree": 2, "disagree": 0, "too_close_to_tell": 1}, "on_each_pair's_order": {"agree": 3, "disagree": 0}}, "PBEsol against r²SCAN": {"on_each_member's_sign": {"agree": 2, "disagree": 0, "too_close_to_tell": 1}, "on_each_pair's_order": {"agree": 3, "disagree": 0}, "mean_difference": -0.137, "mean_absolute_difference_as_percent_of_the_mean_size": 17.6, "mean_absolute_difference_in_changes_between_members_as_percent_of_their_mean_size": 25.1}, "LAK against r²SCAN": {"on_each_member's_sign": {"agree": 3, "disagree": 0}, "on_each_pair's_order": {"agree": 3, "disagree": 0}, "mean_difference": 0.383, "mean_absolute_difference_as_percent_of_the_mean_size": 27.6, "mean_absolute_difference_in_changes_between_members_as_percent_of_their_mean_size": 42.1}, "HSE06 against r²SCAN": {"on_each_member's_sign": {"agree": 3, "disagree": 0}, "on_each_pair's_order": {"agree": 3, "disagree": 0}, "mean_difference": 0.596, "mean_absolute_difference_as_percent_of_the_mean_size": 45.9, "mean_absolute_difference_in_changes_between_members_as_percent_of_their_mean_size": 54.4}, "r²SCAN with spin–orbit coupling against r²SCAN": {"on_each_member's_sign": {"agree": 3, "disagree": 0}, "on_each_pair's_order": {"agree": 3, "disagree": 0}, "mean_difference": 0.294, "mean_absolute_difference_as_percent_of_the_mean_size": 22.1, "mean_absolute_difference_in_changes_between_members_as_percent_of_their_mean_size": 44.6}}}, {"quantity": "the transverse magnetoresistance at 295 K, in 10 T and for a path of 10 nm, in %", "methods_and_checks": ["Plane-wave PAW DFT, on perfect crystals at zero pressure, some of which may really be disordered, or stable only at another pressure or temperature. The main method is r²SCAN. Every method takes the main one's 0 K lattice. The transport is semiclassical, and the scattering isn't calculated: all states are assumed to have equal paths. It's a mean over three axes at right angles, and has no lab check."], "members": [{"member": "SrAl2 (Fd-3m)", "note": "In HSE06 the program warned of a possible lower state, with a gap or unpaired spins, though true metals can get that warning too. None was searched for.", "r²SCAN": 1.3, "PBEsol": 1.4, "LAK": 1.3, "HSE06": 1.3, "r²SCAN with spin–orbit coupling": 1.3}, {"member": "SrPd2 (Fd-3m)", "r²SCAN": 1.3, "PBEsol": 2.4, "LAK": 1.3, "HSE06": 1.2, "r²SCAN with spin–orbit coupling": 1.3}, {"member": "SrPt2 (Fd-3m)", "note": "In HSE06 the program warned of a possible lower state, with a gap or unpaired spins, though true metals can get that warning too. None was searched for.", "r²SCAN": 1.5, "PBEsol": 1.7, "LAK": 1.4, "HSE06": 1.3, "r²SCAN with spin–orbit coupling": 1.1}], "agreement": {"margin": 0.01, "all methods": {"on_each_member's_sign": {"agree": 3, "disagree": 0}, "on_each_pair's_order": {"agree": 0, "disagree": 3}}, "PBEsol against r²SCAN": {"on_each_member's_sign": {"agree": 3, "disagree": 0}, "on_each_pair's_order": {"agree": 1, "disagree": 1, "too_close_to_tell": 1}, "mean_difference": 0.467, "mean_absolute_difference_as_percent_of_the_mean_size": 34.1, "mean_absolute_difference_in_changes_between_members_as_percent_of_their_mean_size": 500.0}, "LAK against r²SCAN": {"on_each_member's_sign": {"agree": 3, "disagree": 0}, "on_each_pair's_order": {"agree": 2, "disagree": 0, "too_close_to_tell": 1}, "mean_difference": -0.0333, "mean_absolute_difference_as_percent_of_the_mean_size": 2.4, "mean_absolute_difference_in_changes_between_members_as_percent_of_their_mean_size": 50.0}, "HSE06 against r²SCAN": {"on_each_member's_sign": {"agree": 3, "disagree": 0}, "on_each_pair's_order": {"agree": 1, "disagree": 0, "too_close_to_tell": 2}, "mean_difference": -0.1, "mean_absolute_difference_as_percent_of_the_mean_size": 7.3, "mean_absolute_difference_in_changes_between_members_as_percent_of_their_mean_size": 100.0}, "r²SCAN with spin–orbit coupling against r²SCAN": {"on_each_member's_sign": {"agree": 3, "disagree": 0}, "on_each_pair's_order": {"agree": 0, "disagree": 2, "too_close_to_tell": 1}, "mean_difference": -0.133, "mean_absolute_difference_as_percent_of_the_mean_size": 9.8, "mean_absolute_difference_in_changes_between_members_as_percent_of_their_mean_size": 200.0}}}]}